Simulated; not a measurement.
{"formula": "Zn6Ga5Al", "space_group": "C2/m", "property": "orbital make-up of the electronic states", "method": {"name": "r²SCAN, with Löwdin's projections of the states", "program": "our DFT code", "known_error": "In our tests on 61 crystals, our DFT code and VASP agreed within 0.05 eV on a centre and 1 point on a share nine times in ten, but another choice of orbitals often changes a share by 10 to 60% of itself, and typically moves a centre by 0.1 eV, or by 0.3 for an early metal's d and 0.7 for a metal's p."}, "notes": ["Our DFT code projects the states on free atoms' orbitals, made orthogonal by Löwdin's method, and our own script averages over energy, so counts and shares are approximate.", "A shell's centre is the mean energy of the middle 80% of its filled states, over all its element's atoms, and its marks are the means around their 10% and 90% points. Its count includes its share of the bonds, so a formally empty shell has one too.", "In our tests against measurement (in arXiv:1505.05245 and arXiv:2007.11150), r²SCAN put the d states of Zn and Cd 1.6 to 3.2 eV too high.", "Energies are from the Fermi level, and states are counted down to −17 eV. A shell may have gaps between its marks, so its centre is a mean and needn't be a level. Weight in a distant band can pull a mark far out, and the centre too.", "Densities of states are of both spins, and are converged to about 5%, except beside narrow peaks and in dips. Those at the Fermi level are averaged over about 0.1 eV, so beside a steep edge they take in its tail.", "The rest of the states lies in shells that aren't named, such as most elements' outer s, or in no orbital, as between the atoms. Most metals' empty p shells aren't projected on, so their neighbours' counts and shares take in part of that weight."], "structure": {"cell": {"a": 5.274, "b": 9.002, "c": 8.276, "beta": 102.46}, "sites": [["Zn", "4i", 0.257, 0, 0.7515], ["Zn", "8j", 0.2472, 0.3362, 0.7499], ["Ga", "2a", 0, 0, 0], ["Ga", "4g", 0, 0.3299, 0], ["Ga", "4h", 0, 0.1665, 0.5], ["Al", "2d", 0, 0.5, 0.5]], "relaxed_in": "r²SCAN", "starting_structure": "a calculated one from the Alexandria database"}, "values": {"filled_shells": {"Zn 3d": {"electrons_per_atom": 9.9, "centre_eV": -7.94, "lower_mark_eV": -8.3, "upper_mark_eV": -7.6}, "Ga 4s": {"electrons_per_atom": 1.4, "centre_eV": -6.15, "lower_mark_eV": -10.3, "upper_mark_eV": -1.6}, "Ga 4p": {"electrons_per_atom": 2.6, "centre_eV": -4.14, "lower_mark_eV": -8.9, "upper_mark_eV": -0.8}, "Al 3p": {"electrons_per_atom": 2.6, "centre_eV": -4.29, "lower_mark_eV": -9.1, "upper_mark_eV": -0.9}}, "states_at_the_fermi_level_per_eV_per_atom": 0.26, "mean_states_per_eV_per_atom_in_ranges_from_the_fermi_level": {"−1.5 to 0 eV": 0.28, "−0.3 to 0 eV": 0.25, "0 to 0.3 eV": 0.27, "0 to 1.5 eV": 0.31}, "shares_at_the_fermi_level_percent": {"Ga 4p": 46, "Ga 4s": 15, "Al 3p": 8, "Zn 3d": 2, "the rest": 29}, "states_at_the_fermi_level_per_eV_per_atom_of_its_element": {"Zn 3d": 0.011, "Ga 4s": 0.091, "Ga 4p": 0.28, "Al 3p": 0.26}}, "ground_state": {"method": "r²SCAN", "program": "our DFT code", "energy_above_hull_meV_per_atom": 77, "magnetic_order": "none"}, "notes_on_the_results": {"notes": ["Within 1.5 eV of the Fermi level the density of states, per eV and atom and averaged over about 0.1 eV, is highest (0.35) at +1.45 eV. Within 1.5 eV of the Fermi level it is lowest (0.25) at −0.15 eV."]}, "run_times": {"this_property": ["Our DFT code, r²SCAN single point with density of states (12 atoms, 320 k-points, 1,800-point k-mesh for the density of states): 23 s on 16 vCPUs (AMD EPYC)."]}}